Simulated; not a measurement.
{"formula": "Hg3CdS4", "space_group": "I-42m", "property": "point defect", "of": {"defect": "Hg on Cd's site"}, "method": {"name": "r²SCAN+rVV10 supercell at one k-point, searched from several starting structures in PBEsol, corrected for its size, and set against HSE06's band edges", "program": "VASP 6.6.1, with our DFT code for the band edges and the permittivity, and pydefect 0.10.1 for the correction", "known_error": "This sort of defect wasn't checked systematically, but donors' levels deeper than 0.1 eV were 0.4 eV from measured ones on average, and anion vacancies' 0.6 eV; formation energies were 0.5 eV off for Schottky and Frenkel pairs, nearly all in halides, and a like calculation of neutral oxygen vacancies was 0.8 eV off."}, "notes": ["An electron that might trap itself beside it wasn't sought. Only the nearest neighbours are listed, so longer bonds may be left out.", "The remaining notes are on the crystal's structure and ground state.", "The ground state's two gaps alone don't show whether spin–orbit coupling has inverted the bands."], "caution": "Some of these results are doubtful; see the notes after them.", "structure": {"cell": {"a": 5.883, "c": 11.767}, "sites": [["Hg", "2a", 0, 0, 0], ["Hg", "4d", 0, 0.5, 0.25], ["Cd", "2b", 0, 0, 0.5], ["S", "8i", 0.2484, 0.2484, 0.3758]], "relaxed_in": "r²SCAN+rVV10", "starting_structure": "a calculated one from the Alexandria database"}, "values": {"host_band_gap_eV": 0.82, "stable_charges": [0], "transition_levels": [], "formation_energy_with_fermi_level_at_valence_band_top_eV": {"+2": 0.09, "0": 0.06}, "formation_energy_with_fermi_level_in_mid_gap_eV": 0.06, "growth_for_these_energies": {"favours_the_defect": "most", "chemical_potentials_from_elements_at_0_K_eV": {"Hg": 0.0, "Cd": -1.09}, "in_equilibrium_with": ["the phases into which the crystal would decompose, in its place", "solid HgS from the Materials Project"]}}, "ground_state": {"method": "r²SCAN+rVV10", "program": "our DFT code", "energy_above_hull_meV_per_atom": 35, "magnetic_order": "none"}, "notes_on_the_results": {"notes": ["Charges from +2 to −2 were calculated, in a supercell of 48 atoms whose images lie 11.0 Å apart. There, at one mean-value k-point, away from Γ, VASP relaxed 14 defect structures with PBEsol, and then, with r²SCAN+rVV10, the best at each charge that the defect held. A relaxation stops, often at its first step in the second functional, once it is predicted to gain under 4 meV more in the first or 8 meV in the second, and that gain is counted. One that runs out of steps may have up to 50 meV left. The size correction (after Kumagai and Oba) uses a static permittivity of 18.3 to 18.4 by axis, from our DFT code's perturbation theory with r²SCAN. That functional gives this crystal a direct gap of only 0.24 eV, so the permittivity is a rough one, from a coarse k-mesh that avoids the points of high symmetry.", "Aligned by the mean electrostatic potential, HSE06's valence-band top lies 0.33 eV below r²SCAN+rVV10's, and its conduction-band bottom 0.30 eV above r²SCAN+rVV10's, whose gap is 0.19 eV with the supercell's settings. These values leave out spin–orbit coupling, which narrows the ground state's gap by 0.05 eV. Unless it is said below, a deep level stays put while those edges move, so its depth changes by that edge's shift.", "The defect is neutral at every Fermi level, with no level in the gap. No positive state was found to be stable in the gap (though the crossing (+2/0) lies only 0.01 eV inside the valence band).", "At a charge of 0, it has 4 S at 2.55 Å, where Cd had 4 S at 2.53 Å.", "At a charge of +2 it or the atoms near it can rearrange, but the best such structure that was found misses being stable by 0.03 eV where it comes nearest: it has 3 S at 2.37 to 2.89 Å, where Cd had 4 S at 2.53 Å (of which 1 S is now 2.94 Å away), and lies 1.1 Å off the site, and 2 S atoms have moved 1.0 to 1.1 Å off their sites.", "These energies put the crystal 35 meV per atom above its competing phases of other formulas, so it is taken as level with them, which narrows the chemical potentials' range or fixes them.", "The remaining notes are on the crystal's structure and ground state.", "In r²SCAN+rVV10, a gap as narrow as this crystal's is often half the real one, or less."]}, "run_times": {"this_property": ["Our DFT code, r²SCAN single point, 2 runs (8 atoms): 7 s (200 k-points) and 10 s (75 k-points) on 4 vCPUs.", "Our DFT code, r²SCAN single point with band energies, 3 runs (8 atoms): from 7 s (147 k-points, bands at 3 k-points) to 22 s (147 k-points, bands at 70 k-points) on 4 vCPUs, summing to 37 s.", "Our DFT code, HSE06 single point (8 atoms, 75 k-points): 35 s on 16 vCPUs (AMD EPYC).", "Our DFT code, HSE06 single point with band energies (8 atoms, 75 k-points, bands at 3 k-points): 58 s on 16 vCPUs (AMD EPYC).", "Our DFT code, r²SCAN DFPT permittivity and Born charges with their ground state (8 atoms, 75 k-points): 9.1 min on 4 vCPUs (AMD EPYC).", "Our DFT code, r²SCAN DFPT Γ-point phonons with their ground state (8 atoms, 75 k-points): 7.1 min on 16 vCPUs (AMD EPYC).", "pydefect, finite-size charge corrections, 13 runs: 2 to 3 s each on 4 vCPUs (AMD EPYC), summing to 29 s.", "Its runs, timed or not, include those on the perfect crystal, and any on an element, but not those behind its hull of competing phases."]}}